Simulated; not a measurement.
{"formula": "Sc6CoSn2", "space_group": "P-62m", "property": "magnetic moments under pressure", "method": {"name": "r²SCAN, from cells of slightly less and more volume with the shape and atoms relaxed, at 0 K", "program": "dft", "known_error": "In our tests of r²SCAN on three strongly magnetic metals, the net moment's fall with pressure was within 12% of the measured one in two of them, but three times too small in YFe₂, and in 29 crystals whose d ln m/d ln V was 1 or more, another meta-GGA found no magnetic order in half, and typically differed by a factor of two in the rest."}, "notes": ["The values leave out spin–orbit coupling.", "The remaining notes are on the crystal's structure and ground state.", "r²SCAN puts the magnetic metals Cr, Fe and Co too low in energy beside many of their compounds, so one that has been made can seem unstable, most of all where that element is among its competing phases.", "r²SCAN can give a metal moments that are too large, or that the real one lacks, and can choose the wrong order."], "caution": "Some of these results are doubtful; see the notes after them.", "values": {"log_moment_slope_with_log_volume": 0.79, "hydrostatic_bulk_modulus_GPa": 76.1}, "structure": {"cell": {"a": 7.951, "c": 3.608}, "sites": [["Sc", "3f", 0.3901, 0, 0], ["Sc", "3g", 0.764, 0, 0.5], ["Co", "1a", 0, 0, 0], ["Sn", "2d", "1/3", "2/3", 0.5]], "relaxed_in": "r²SCAN", "starting_structure": "a calculated one from the Alexandria database"}, "ground_state": {"method": "r²SCAN", "program": "dft", "energy_above_hull_meV_per_atom": 27, "magnetic_order": "ferromagnetic"}, "notes_on_the_results": {"notes": ["With 2% less and more volume (steps of 0.02 in ln V), and the shape and atoms relaxed, in the same magnetic order, the pressure changes by +1.58 and −1.46 GPa, which is a bulk modulus of 76.1 GPa. Each 1% of volume changes a by 0.29% and c by 0.41%.", "The integral of the spin density's size, which is 0.43 μB per atom, changes by −1.60% when squeezed and by +1.55% when stretched, so d ln m/d ln V is 0.79. The net moment changes by −0.017 and +0.011 μB per formula unit.", "Its elastic constants didn't settle whether the structure is mechanically stable, and these results are for it with its symmetry kept."]}, "run_times": {"this_property": ["r²SCAN relaxation in a fixed cell, 5 runs (9 atoms, 686 k-points, spin-polarised): from 29 s (1 step) to 63 s (4 steps) on 16 vCPUs (AMD EPYC), summing to 3.6 min."]}}